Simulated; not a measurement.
{"formula": "RbCaP3O9", "space_group": "P-6c2", "property": "electric field gradients and quadrupole couplings", "method": {"name": "r²SCAN", "program": "dft", "known_error": "In our tests on 74 crystals, 83 quadrupole couplings of various elements lay typically 10% from the measured ones, and within 25% four times in five, though small ones can be far off."}, "notes": ["The gradients are for atoms at rest. Vzz is the tensor's principal value of largest size. A coupling is the size of eQVzz/h, for the isotope's tabulated quadrupole moment Q (Stone, IAEA, INDC(NDS)-0833, 2021). A site's number counts its element's sites in the structure's order.", "The remaining notes are on the crystal's structure and ground state.", "The gap in r²SCAN is typically 20 to 30% too narrow, by our tests."], "caution": "Some of these results are doubtful; see the notes after them.", "values": {"sites": {"Rb": {"Vzz_1e21_V_per_m2": 4.04, "asymmetry": 0.0, "Vzz_axis": "along c", "isotope": "87Rb", "quadrupole_coupling_size_MHz": 13.0, "highest_NQR_line_MHz": 6.52}, "Ca": {"Vzz_1e21_V_per_m2": -0.85, "asymmetry": 0.0, "isotope": "43Ca", "quadrupole_coupling_size_MHz": 0.837, "highest_NQR_line_MHz": 0.179}, "P": {"Vzz_1e21_V_per_m2": -7.78, "asymmetry": 0.86}, "O1": {"Vzz_1e21_V_per_m2": 13.8, "asymmetry": 0.47, "isotope": "17O", "quadrupole_coupling_size_MHz": 8.55, "highest_NQR_line_MHz": 2.47}, "O2": {"Vzz_1e21_V_per_m2": 8.35, "asymmetry": 0.26, "isotope": "17O", "quadrupole_coupling_size_MHz": 5.17, "highest_NQR_line_MHz": 1.53}}}, "structure": {"cell": {"a": 6.922, "c": 10.51}, "sites": [["Rb", "2a", 0, 0, 0], ["Ca", "2c", "1/3", "2/3", 0], ["P", "6k", 0.4456, 0.0637, 0.25], ["O", "6k", 0.4399, 0.2928, 0.25], ["O", "12l", 0.0541, 0.3992, 0.1285]], "relaxed_in": "r²SCAN", "starting_structure": "a guess, made by putting other elements into another crystal's structure, and relaxing or resizing it with learned potentials"}, "ground_state": {"method": "r²SCAN", "program": "dft", "energy_above_hull_meV_per_atom": 0, "magnetic_order": "none"}, "notes_on_the_results": {"notes": ["Where the asymmetry is near 1, Vzz's sign and axis say little."]}, "run_times": {"this_property": ["r²SCAN single point with electric field gradients (28 atoms, 144 k-points): 49 s on 4 vCPUs (Intel Xeon)."]}}